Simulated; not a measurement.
{"formula": "Rb2CaPbF6", "space_group": "Fm-3m", "property": "band gap", "method": {"name": "HSE06, without phonons or spin–orbit coupling, but for the values that name the coupling", "program": "dft", "known_error": "In our tests on ten halides of Tl or Pb, HSE06 without spin–orbit coupling missed the measured gap by 0.3 eV on average, either way."}, "notes": ["HSE06's band edges were sought on its k-mesh, at points where the ground state's bands lie at or near their edges, and where its own levels pointed to a narrower gap. So a place that symmetry doesn't fix is usually taken from those bands, and is only rough.", "The change that spin–orbit coupling makes to the gap is from HSE06 made self-consistent with it.", "In our tests on five halides of Tl or Pb, HSE06's gap with the coupling was 0.4 to 1.0 eV narrower than the measured one.", "Coordinates of k are in the reciprocal axes of the conventional cell."], "structure": {"cell": {"a": 9.245}, "sites": [["Rb", "8c", 0.25, 0.25, 0.25], ["Ca", "4a", 0, 0, 0], ["Pb", "4b", 0.5, 0.5, 0.5], ["F", "24e", 0.2401, 0, 0]], "relaxed_in": "r²SCAN", "starting_structure": "a calculated one from the Alexandria database"}, "values": {"band_gap_eV": 6.26, "gap_type": "indirect", "valence_top_at": "L", "conduction_bottom_at": "near k = (0.45, 0.01, 0.01)", "least_direct_gap_eV": 6.32, "least_direct_gap_at": "L", "band_gap_with_spin_orbit_eV": 5.77, "gap_type_with_spin_orbit": "direct, or nearly so", "least_direct_gap_with_spin_orbit_eV": 5.77}, "ground_state": {"method": "r²SCAN", "program": "dft", "energy_above_hull_meV_per_atom": 37, "band_gap_eV": 5.43, "band_gap_with_spin_orbit_eV": 4.9, "magnetic_order": "none"}, "run_times": {"this_property": ["HSE06 single point with band energies, 2 runs (10 atoms): 17 s (3×3×3 k-mesh, bands at 4 k-points) and 22 s (16 k-points, bands at 2 k-points) on 16 vCPUs (Intel Xeon).", "HSE06+SOC single point with band energies (10 atoms, 16 k-points, bands at 2 k-points): 75 s on 16 vCPUs (Intel Xeon).", "Together these used 30 vCPU-minutes."]}}